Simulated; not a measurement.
{"formula": "RbTlUO4", "space_group": "I4mm", "property": "refractive index and optical absorption", "method": {"name": "r²SCAN by independent particles, moved to HSE06's gap, without excitons, local fields, phonons or spin–orbit coupling", "program": "dft", "known_error": "In our tests on 54 crystals with direct gaps over 1.2 eV, it missed the refractive index measured below the gap by 3% on average, while Abbe numbers were about a quarter too high, and absorption near the edge was often only half the measured."}, "notes": ["The onsets share the error of HSE06's gap. In our three tests on gaps that end in an empty f level, HSE06 without spin–orbit coupling lay 0 to 1.1 eV above the measured optical gap.", "The remaining notes are on the crystal's structure and ground state.", "Where empty 5f levels set the gap, that in r²SCAN can be far narrower than a hybrid functional's, and we haven't tested it against measurement.", "With spin–orbit coupling a gap in r²SCAN is usually too narrow, so it needn't be nearer the real one than the gap without."], "caution": "Some of these results are doubtful; see the notes after them.", "structure": {"cell": {"a": 4.371, "c": 14.061}, "sites": [["Rb", "2a", 0, 0, 0], ["Tl", "2a", 0, 0, 0.3015], ["U", "2a", 0, 0, 0.6605], ["O", "2a", 0, 0, 0.5249], ["O", "2a", 0, 0, 0.7971], ["O", "4b", 0, 0.5, 0.1615]], "relaxed_in": "r²SCAN", "starting_structure": "a calculated one from the Alexandria database"}, "values": {"refractive_index_at_long_wavelengths": 1.99, "electronic_permittivity": 3.97, "refractive_index_at_589_nm": 2.04, "refractive_index_at_589_nm_by_polarisation": {"across c": 2.04, "along c": 2.06}, "birefringence_at_long_wavelengths": 0.033, "birefringence_at_589_nm": 0.02, "abbe_number": 26, "onset_of_direct_absorption_at_1_per_μm_eV": 4.2, "onset_above_band_gap_eV": 0.47, "onset_of_direct_absorption_at_10_per_μm_eV": 4.65, "direct_absorption_at_589_nm_per_μm": 0, "efficiency_of_an_ideal_solar_cell_0.5_μm_thick_by_direct_absorption_percent": 0.0}, "ground_state": {"method": "r²SCAN", "program": "dft", "energy_above_hull_meV_per_atom": 7, "magnetic_order": "none"}, "notes_on_the_results": {"notes": ["Every transition is moved up by 1.71 eV, which makes the least direct gap 3.91 eV, as in HSE06. The band gap in HSE06 is 3.74 eV, and without phonons nothing is absorbed between the two.", "The transition across r²SCAN's least direct gap, at Γ, is forbidden or nearly so: its Kane energy 2|p|²/m is under 0.01 eV. No transition at that point up to 3.0 eV higher has a mean Kane energy of 1 eV.", "The polarisations' onsets lie close together: their spread, from where one reaches 1 per μm to where all do, is 0.06 eV.", "Up to 11 eV, the mean ε₂, smoothed by 0.1 eV, has peaks of 3.2 at 4.9 eV, 5.5 at 7.8 eV, 5.6 at 9.0 eV and 3.8 at 10.5 eV.", "With an empty 5f shell, the real absorption can begin far under HSE06's gap. UO₃'s begins about 1 eV under it (Wei et al., Chem. Sci. 16, 6744, 2025), and uranyl salts absorb from 2.5 eV (Skrodzki et al., Sci. Rep. 8, 11629, 2018), though our HSE06 gives UO₂F₂ a gap of 5.0 eV. If p, d or f levels of Tl and uranium form a band edge, spin–orbit coupling mixes them, which can brighten a weak or forbidden transition, though not one that parity forbids. r²SCAN misplaces the f levels of uranium, so the transitions from or to them are unreliable.", "Spin–orbit coupling, which is left out, narrows the least direct gap by 0.32 eV, and may move the onsets by as much. A solar cell's efficiency could be far from this one."]}, "run_times": {"this_property": ["HSE06 single point with band energies (7 atoms, 64 k-points, bands at 4 k-points): 27 s on 16 vCPUs (Intel Xeon).", "r²SCAN single point with independent-particle optics (7 atoms, 147 k-points, 69 bands, k·p interpolation between the k-points): 39 s on 4 vCPUs (Intel Xeon).", "r²SCAN single point with independent-particle optics (7 atoms, 147 k-points, 1 k-point for the optics, 24 empty bands): 19 s on 4 vCPUs (Intel Xeon).", "Together these used 11 vCPU-minutes."]}}